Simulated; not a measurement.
{"formula": "Pd4Zn2GaSn", "space_group": "P4/mmm", "property": "electric field gradients and quadrupole couplings", "method": {"name": "r²SCAN", "program": "dft", "known_error": "In our tests on 74 crystals, 83 quadrupole couplings of various elements lay typically 10% from the measured ones, and within 25% four times in five, though small ones can be far off."}, "notes": ["Spin–orbit coupling is left out, which can move the gradients at and beside Sn. In our tests it moved some heavy elements' by next to nothing, and Bi's in Bi₂Se₃ by over half."], "caution": "Some of these results are doubtful; see the notes after them.", "structure": {"cell": {"a": 4.286, "c": 6.559}, "sites": [["Pd", "4i", 0, 0.5, 0.2659], ["Zn", "1a", 0, 0, 0], ["Zn", "1d", 0.5, 0.5, 0.5], ["Ga", "1b", 0, 0, 0.5], ["Sn", "1c", 0.5, 0.5, 0]], "relaxed_in": "r²SCAN", "starting_structure": "a calculated one from the Open Quantum Materials Database"}, "values": {"sites": null}, "ground_state": {"method": "r²SCAN", "program": "dft", "energy_above_hull_meV_per_atom": 57, "magnetic_order": "none"}, "notes_on_the_results": {"notes": ["The gradients are for atoms at rest. Vzz is the tensor's principal value of largest size, in 10²¹ V/m², and η its asymmetry. C_Q is the size of eQVzz/h, for ⁶⁹Ga, which has spin 3/2 and Q = +171 mb (Stone, IAEA, INDC(NDS)-0833, 2021). A site's number counts its element's sites in the structure's order. None is given as a value, since a gradient at Ga didn't settle.", "The gradient at Ga didn't settle, since its Vzz of about +0.15 changes by 0.04 on a coarser mesh of k-points.", "Vzz at other sites: Pd +1.78, Zn1 −1.70, Zn2 +0.71, Sn −3.95.", "At another element's site that isn't called unsure, a coarser mesh of k-points may change the gradient by up to a quarter, or by 0.04 × 10²¹ V/m² where it is small."]}, "run_times": {"this_property": ["r²SCAN single point with electric field gradients (8 atoms, 3,200 k-points): 38 s on 16 vCPUs (Intel Xeon).", "r²SCAN single point with electric field gradients (8 atoms, 1,536 k-points): 74 s on 4 vCPUs (Intel Xeon).", "Together these used 15 vCPU-minutes."]}}